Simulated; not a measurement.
{"formula": "Zr3Cu", "space_group": "P4/mmm", "property": "phonon spectrum", "method": {"name": "harmonic phonons by finite displacements in r²SCAN", "program": "The DFT code for the forces and phonopy 4.13 for the interpolation, with our own scripts for the force constants and sums", "known_error": "In our tests on crystals that r²SCAN makes metals without moments, the entropy at 298 K was typically 2% from the measured one and at worst 13% too low (13 crystals), the highest optical frequency at Γ, without any longitudinal shift, typically 4% and at worst 14% (14), and the zone's boundary wasn't tested."}, "notes": ["The force constants are from frozen waves at 8 distinct wavevectors, on a superlattice that is at least 9 Å across.", "The electrons are smeared by 0.15 eV, which weakens any anomaly that comes from the Fermi surface.", "On a superlattice under 10 Å across the displacements may be off by 5% or more, since it has few of the long waves on which they rest.", "The sums over the modes are given whether or not the crystal survives to each temperature, and leave out anharmonicity, thermal expansion and the electrons' part.", "The k-points can move a metal's low modes far: in our tests a denser mesh raised one by half in one metal, and made a large imaginary one real in another.", "An instability that the Fermi surface causes between the calculated wavevectors could be missed, as could a weak one to a uniform strain.", "The Debye temperature is that of a Debye spectrum with the same mean frequency, and can lie far from the usual one, which rests on the sound waves.", "The dispersion's lines are in the reciprocal axes of the conventional cell, and run from Γ up to the wave that doubles the primitive cell. A point with * is interpolated, which is least sure for the lowest branches, and can make a real mode imaginary. On a superlattice under 10 Å across, a low mode with * can be off by half or more, as one was in our test of HfVGe."], "values": {"has_imaginary_modes": false, "highest_frequency_cm-1": 209, "optical_frequencies_at_gamma_cm-1": [102, 102, 108, 108, 117, 158, 158, 162, 193], "frequencies_at_zone_boundary_cm-1": {"X": [40, 65, 83, 83, 104, 125, 142, 143, 146, 191, 196, 206], "Z": [53, 53, 65, 65, 76, 91, 140, 140, 150, 150, 156, 209], "R": [63, 87, 91, 94, 103, 107, 124, 124, 178, 194, 195, 195], "A": [78, 78, 112, 119, 143, 148, 178, 178, 195, 195, 200, 200], "M": [79, 79, 110, 113, 141, 146, 177, 177, 190, 190, 207, 207]}, "dispersion_cm-1": {"(ζ, 0, 0)": {"ζ = 0": [0, 0, 0, 102, 102, 108, 108, 117, 158, 158, 162, 193], "ζ = 1/8*": [33, 38, 62, 85, 100, 103, 109, 141, 154, 160, 169, 192], "ζ = 1/4*": [59, 61, 77, 85, 94, 110, 119, 143, 166, 169, 186, 187], "ζ = 3/8*": [54, 64, 75, 87, 108, 114, 130, 139, 170, 181, 189, 201], "ζ = 1/2": [40, 65, 83, 83, 104, 125, 142, 143, 146, 191, 196, 206]}, "(ζ, ζ, 0)": {"ζ = 0": [0, 0, 0, 102, 102, 108, 108, 117, 158, 158, 162, 193], "ζ = 1/8*": [42, 47, 74, 87, 94, 118, 119, 146, 149, 165, 172, 191], "ζ = 1/4": [53, 81, 83, 99, 127, 137, 152, 161, 170, 175, 181, 185], "ζ = 3/8*": [81, 84, 99, 114, 136, 147, 165, 180, 180, 185, 196, 201], "ζ = 1/2": [79, 79, 110, 113, 141, 146, 177, 177, 190, 190, 207, 207]}, "(0, 0, ζ)": {"ζ = 0": [0, 0, 0, 102, 102, 108, 108, 117, 158, 158, 162, 193], "ζ = 1/8*": [16, 16, 24, 93, 93, 115, 117, 117, 157, 157, 161, 196], "ζ = 1/4*": [31, 31, 46, 83, 83, 108, 127, 127, 155, 155, 159, 202], "ζ = 3/8*": [45, 45, 65, 72, 72, 99, 136, 136, 153, 153, 157, 207], "ζ = 1/2": [53, 53, 65, 65, 76, 91, 140, 140, 150, 150, 156, 209]}}, "density_of_states": {"bin_width_cm-1": 20, "percent_of_modes": [0, 1, 5, 10, 13, 13, 12, 12, 14, 18, 3]}, "mean_frequency_cm-1": 132, "mean_frequency_by_element_cm-1": {"Zr": 141, "Cu": 105}, "debye_temperature_of_the_mean_frequency_K": 253, "widest_gap_cm-1": 0, "zero_point_energy_meV_per_atom": 24.6, "vibrational_free_energy_meV_per_atom": {"50 K": 24, "100 K": 19, "200 K": -4, "298 K": -39, "600 K": -189, "1000 K": -447}, "vibrational_entropy_J_per_K_mol_atoms": {"50 K": 4.6, "100 K": 14.4, "200 K": 29.0, "298 K": 38.4, "600 K": 55.5, "1000 K": 68.2}, "isochoric_heat_capacity_J_per_K_mol_atoms": {"50 K": 9.5, "100 K": 18.4, "200 K": 23.0, "298 K": 24.0, "600 K": 24.7, "1000 K": 24.9}, "isochoric_specific_heat_at_298_K_J_per_g_K": 0.285, "mean_on_site_force_constant_N_per_m": {"Zr": 118, "Cu": 47}, "rms_displacement_along_one_axis_at_298_K_Å": {"Zr": 0.083, "Cu": 0.122}, "rms_displacement_along_one_axis_at_0_K_Å": {"Zr": 0.039, "Cu": 0.053}, "rms_displacement_by_axis_at_298_K_Å": {"Zr": {"c": 0.085, "perpendicular to c": 0.081}, "Cu": {"c": 0.116, "perpendicular to c": 0.125}}}, "structure": {"cell": {"a": 3.191, "c": 7.957}, "sites": [["Zr", "1a", 0, 0, 0], ["Zr", "2h", 0.5, 0.5, 0.281], ["Cu", "1b", 0, 0, 0.5]], "relaxed_in": "r²SCAN", "starting_structure": "a calculated one from the Alexandria database"}, "ground_state": {"method": "r²SCAN", "program": "dft", "energy_above_hull_meV_per_atom": 25, "magnetic_order": "none"}, "notes_on_the_results": {"notes": ["The zone's boundary is listed only where a wave doubles the cell. The softest mode there has 69% of its kinetic energy on Cu and 31% on Zr. Cu moves furthest.", "The spectrum has no gap wider than 6 cm⁻¹."]}, "run_times": {"this_property": ["r²SCAN single point (4 atoms, 2,048 k-points): 10 s on 4 vCPUs (AMD EPYC).", "r²SCAN single point, 21 runs: from 14 s (4 atoms, 2,048 k-points) to 2.5 min (16 atoms, 512 k-points) on 16 vCPUs, summing to 18 min.", "phonopy, phonon spectrum and thermal properties from given force constants (4 atoms): 1 s on 4 vCPUs (AMD EPYC).", "phonopy, phonon density of states from given force constants (4 atoms): 1 s on 4 vCPUs (AMD EPYC).", "phonopy, phonon dispersion from given force constants (4 atoms): 1 s on 4 vCPUs (Intel Xeon).", "Together these used 4.8 vCPU-hours."]}}